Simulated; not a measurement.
{"formula": "NaLaFeO4", "space_group": "I4mm", "property": "relaxed structure and formation energy", "method": {"name": "r²SCAN+U (U = 2.5 eV on Fe)", "program": "dft", "known_error": "On oxides and halides with a U in our tests, it missed measured formation enthalpies by 0.03 eV per atom and volumes by 1% on average. Its competing phases and elements may have used any of our builds. Put on one zero, their energies agreed within 0.13 meV per atom in nine of ten, but about one magnetic run in fifty ended in another state."}, "notes": ["A learned potential took the relaxation's first steps, and DFT finished it. No distortion of lower symmetry was looked for, except any that an order of spins or orbitals brings, so the crystal may be unstable against one.", "The hull is built from a list of measured and predicted phases of these elements, in the same method. Most of those were relaxed by a learned potential and then loosely by DFT, which in a few left the potential's cell as it was.", "The energies of the metals with a U, and of O₂, F₂ and Cl₂, each have a shift that is fitted to measured formation enthalpies.", "The states at the Fermi level are averaged over about 0.1 eV.", "A label such as O1 counts that element's sites, in the structure's order.", "The formation energy is relative to bcc Na, double hcp La, Fe's fitted energy and O₂'s fitted energy.", "Our list of phases has no other structure of this formula, so none was compared.", "r²SCAN+U can choose the wrong magnetic order, or give one to a crystal that really has none."], "caution": "Some of these results are doubtful; see the notes after them.", "structure": {"cell": {"a": 3.821, "c": 11.99}, "sites": [["Na", "2a", 0, 0, 0], ["La", "2a", 0, 0, 0.2879], ["Fe", "2a", 0, 0, 0.6322], ["O", "2a", 0, 0, 0.4787], ["O", "2a", 0, 0, 0.8021], ["O", "4b", 0, 0.5, 0.1465]], "relaxed_in": "r²SCAN+U (U = 2.5 eV on Fe)", "before_relaxation": {"source": "a calculated one from the Alexandria database", "space_group": "I4mm", "cell": {"a": 3.867, "c": 12.074}, "sites": [["Na", "2a", 0, 0, 0], ["La", "2a", 0, 0, 0.2888], ["Fe", "2a", 0, 0, 0.6333], ["O", "2a", 0, 0, 0.4776], ["O", "2a", 0, 0, 0.804], ["O", "4b", 0, 0.5, 0.1494]]}}, "values": {"formation_energy_eV_per_atom": -2.369, "energy_above_hull_meV_per_atom": 52, "band_gap_eV": 0.0, "states_at_fermi_level_per_eV_per_atom": 0.1, "unenhanced_sommerfeld_coefficient_mJ_per_K2_per_mol_of_atoms": 0.22, "density_g_per_cm3": 5.34, "volume_Å3_per_atom": 12.5, "magnetic_order": "ferromagnetic", "kind_of_order_is_decided_in_this_method": false, "net_moment_μB_per_formula_unit": 4.0, "dimensions_of_bonding": 3, "is_polar": true, "nearest_neighbours_Å": {"Fe–O": 1.84, "La–O": 2.29, "Na–O": 2.37}, "neighbours": {"Na": "9 O (1 at 2.37, 4 at 2.60 and 4 at 2.71 Å)", "La": "9 O (1 at 2.29, 4 at 2.55 and 4 at 2.71 Å)", "Fe": "6 O (1 at 1.84, 4 at 1.92 and 1 at 2.04 Å) [FeO₆ octahedron, uneven bonds, angles 85 to 95°]", "O1": "1 Fe at 1.84 Å, 1 La at 2.29 Å and 4 Na at 2.71 Å", "O2": "1 Fe at 2.04 Å, 1 Na at 2.37 Å and 4 La at 2.71 Å", "O3": "2 Fe at 1.92 Å (170° apart), 2 La at 2.55 Å and 2 Na at 2.60 Å"}, "shortest_distances_of_other_pairs_Å": {"Na–Fe": 3.13, "La–Fe": 3.28, "Na–La": 3.45, "Na–Na": 3.82, "La–La": 3.82, "Fe–Fe": 3.82}, "lowest_mixture_of_other_formulas": [{"formula": "Na2FeO3", "space_group": "C2/c", "share_of_atoms": 0.429, "formation_energy_eV_per_atom": -1.655, "structure_is_from": "our own calculations"}, {"formula": "LaFeO3", "space_group": "Pnma", "share_of_atoms": 0.357, "formation_energy_eV_per_atom": -2.848, "structure_is_from": "the Materials Project"}, {"formula": "La2O2(O2)", "space_group": "C2/m", "share_of_atoms": 0.214, "formation_energy_eV_per_atom": -3.24, "structure_is_by_analogy": true}], "energy_above_that_mixture_meV_per_atom": 52}, "notes_on_the_results": {"notes": ["Through its 9 O, Na shares faces with 4 Na, 1 La and 4 Fe, edges with 4 La, and corners with 4 Na, 4 La and 1 Fe. Through its 9 O, La shares faces with 1 Na, 4 La and 4 Fe, edges with 4 Na, and corners with 4 Na, 4 La and 1 Fe. Through its 6 O, Fe shares faces with 4 Na and 4 La, and corners with 1 Na, 1 La and 4 Fe (Fe–O–Fe 170°).", "The magnetic order is undecided, since the lowest states are too close to rank with confidence.", "The Fe ions lie on a symmetry axis and, by a rough count from the net moment, may have their d level partly filled, and no run started from a Jahn–Teller distortion that alternates from ion to ion. So r²SCAN+U could have missed a gap that needs such a distortion, or an order of the orbitals or charges.", "Occupations of the d shells' natural orbitals, out of 1 for each spin, with U = 2.5 eV on Fe: Fe, majority 1.00, 0.99 × 2, 0.89, 0.85 and minority 0.34, 0.28, 0.16 × 2, 0.14.", "The electrons with a U may settle in several states, and this is the lowest that a search found in this cell.", "Its electrons could fill whole bands, but these overlap the next by at least 1.64 eV.", "The crystal comes out as a metal with its U, which suits insulators: a U favours moments, and an order of charges or orbitals that would open a gap can be missed."]}, "run_times": {"relaxation_and_ground_state": ["The learned potential PET-OMat, first guess at the structure, which DFT may not use (7 atoms): 7 s on 4 vCPUs (AMD EPYC).", "r²SCAN+U single point, 14 runs (spin-polarised): from 5 s (7 atoms, 100 k-points) to 26 s (14 atoms, 144 k-points, light settings) on 4 vCPUs, summing to 3.6 min.", "r²SCAN+U single point, 5 runs (spin-polarised): from 10 s (14 atoms, 144 k-points, light settings) to 87 s (28 atoms, 576 k-points) on 16 vCPUs, summing to 3.0 min.", "r²SCAN+U search for the lowest filling of the orbitals, 2 runs (7 atoms, 32 k-points, spin-polarised, light settings): 10 to 19 s each on 4 vCPUs (Intel Xeon).", "r²SCAN+U relaxation, 3 runs (spin-polarised): from 5 s (7 atoms, 400 k-points, 5 steps) to 97 s (14 atoms, 1,152 k-points, 5 steps) on 16 vCPUs, summing to 2.8 min.", "r²SCAN+U single point (7 atoms, 288 k-points, light settings): 24 s on 4 vCPUs (Intel Xeon).", "r²SCAN+U single point with band energies, 2 runs (7 atoms, 2,304 k-points, spin-polarised): 8 s (bands at 11 k-points) and 34 s (bands at 210 k-points) on 16 vCPUs.", "Together these used 2.0 vCPU-hours."]}}